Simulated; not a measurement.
{"formula": "Ti3Ir5", "space_group": "Cmmm", "property": "plasma frequency and Fermi velocity", "method": {"name": "r²SCAN", "program": "The DFT code and BoltzTraP2 26.3.1", "known_error": "In our tests on 28 metals, its plasma frequencies missed the measured ones by 13% in the median and were mostly too high, most of all in the magnets Fe and FeSn, at 1.7 and 2.6 times the measured."}, "notes": ["BoltzTraP2 interpolated the bands from 735 irreducible k-points. The sums over the Fermi surface are at 300 K, without spin–orbit coupling. The plasma frequency is Drude's, unscreened. All electrons are taken to have one mean free path λ, which isn't calculated. Correlations that make electrons heavier are left out."], "structure": {"cell": {"a": 7.204, "b": 8.071, "c": 4.022}, "sites": [["Ti", "2a", 0, 0, 0], ["Ti", "4j", 0, 0.2854, 0.5], ["Ir", "2b", 0.5, 0, 0], ["Ir", "4e", 0.25, 0.25, 0], ["Ir", "4h", 0.2209, 0, 0.5]], "relaxed_in": "r²SCAN", "starting_structure": "a calculated one from the Alexandria database"}, "values": {"plasma_frequency_eV": 3.65, "rms_fermi_velocity_1e5_m_per_s": 4.02, "resistivity_times_mean_free_path_1e-16_ohm_m2": 15.9, "lowest_plasma_frequency_eV": 3.53, "highest_plasma_frequency_eV": 3.79, "resistivity_times_mean_free_path_along_best_axis_1e-16_ohm_m2": 14.6, "resistivity_times_mean_free_path_along_worst_axis_1e-16_ohm_m2": 17.0}, "ground_state": {"method": "r²SCAN", "program": "dft", "energy_above_hull_meV_per_atom": 0, "magnetic_order": "none"}, "notes_on_the_results": {"notes": ["The plasma frequency is 3.79 eV along b, 3.62 along a and 3.53 along c, with a root mean square of 3.65.", "The resistivity times λ is 14.6 × 10⁻¹⁶ Ω m² along b, 16.2 along a and 17.0 along c, with a harmonic mean of 15.9."]}, "run_times": {"this_property": ["r²SCAN single point with band energies (8 atoms, 360 k-points, bands at 124 k-points): 11 s on 4 vCPUs (AMD EPYC).", "r²SCAN single point with band energies, 4 runs (8 atoms, 360 k-points): from 7 s (bands at 320 k-points) to 14 s (bands at 735 k-points) on 16 vCPUs (AMD EPYC), summing to 38 s.", "BoltzTraP2, band interpolation and Boltzmann transport, 3 runs (8 atoms, 7 bands): from 7 s (124 irreducible k-points) to 13 s (735 irreducible k-points) on 4 vCPUs (Intel Xeon), summing to 27 s.", "Together these used 13 vCPU-minutes."]}}